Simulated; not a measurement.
{"formula": "Ba2Zn2As2O", "space_group": "P6_3/mmc", "property": "dielectric response", "method": {"name": "r²SCAN perturbation theory, at 0 K", "program": "dft", "known_error": "In our tests against measurements, in r²SCAN, electronic permittivities of main-group and closed-shell compounds were typically 4% too high (65 crystals), and static ones under 20 were 4% off (85, mostly measured at room temperature)."}, "notes": ["In our tests on crystals that have gaps under 1.5 eV and no Pb or Bi, the electronic permittivity was up to 40% off.", "The indices and the reflectance, at normal incidence, hold well below the gap and above the vibrations, and the polarisability is by Clausius and Mossotti's relation. A single permittivity is a mean over directions, and the single index and the reflectance follow from the mean electronic permittivity. The principal indices are listed lowest first, and the birefringence is their spread.", "Tensors have x along a and y in the plane of a and b, and a Born tensor is that of the atom at its site's listed position, with a row for each direction of the field. An element's sites are numbered in the structure's order.", "The listed frequencies are harmonic, at Γ and transverse, with each degenerate set given once. Stability away from Γ wasn't calculated.", "The remaining notes are on the crystal's structure and ground state.", "The gap of an oxide of Zn, Cd, In or tetravalent Sn in r²SCAN is often half the real one."], "caution": "Some of these results are doubtful; see the notes after them.", "structure": {"cell": {"a": 4.395, "c": 19.473}, "sites": [["Ba", "2a", 0, 0, 0], ["Ba", "2b", 0, 0, 0.25], ["Zn", "4f", "1/3", "2/3", 0.1437], ["As", "4f", "1/3", "2/3", 0.6113], ["O", "2c", "1/3", "2/3", 0.25]], "relaxed_in": "r²SCAN", "starting_structure": "a calculated one from the Open Quantum Materials Database"}, "values": {"static_permittivity": 19.4, "electronic_permittivity": 9.83, "ionic_permittivity": 9.57, "refractive_index": 3.14, "principal_refractive_indices": [2.642, 3.355, 3.355], "birefringence": 0.713, "reflectance_below_the_gap": 0.267, "electronic_polarisability_Å3_per_formula_unit": 29.0, "static_permittivity_tensor": [[20.1, 0, 0], [0, 20.1, 0], [0, 0, 18.1]], "electronic_permittivity_tensor": [[11.3, 0, 0], [0, 11.3, 0], [0, 0, 6.98]], "born_charges_e": [{"site": "Ba1", "mean": 2.51, "tensor": [[2.35, 0, 0], [0, 2.35, 0], [0, 0, 2.84]]}, {"site": "Ba2", "mean": 2.87, "tensor": [[3.06, 0, 0], [0, 3.06, 0], [0, 0, 2.49]]}, {"site": "Zn", "mean": 2.08, "tensor": [[2.3, 0, 0], [0, 2.3, 0], [0, 0, 1.64]]}, {"site": "As", "mean": -3.11, "tensor": [[-3.64, 0, 0], [0, -3.64, 0], [0, 0, -2.04]]}, {"site": "O", "mean": -3.33, "tensor": [[-2.73, 0, 0], [0, -2.73, 0], [0, 0, -4.53]]}], "infrared_active_frequencies_cm-1": [71, 109, 111, 116, 154, 169, 341, 390], "permittivity_that_each_adds": [0.0, 1.54, 1.21, 1.53, 0.16, 3.46, 0.88, 0.79], "other_optical_frequencies_cm-1": [41, 48, 61, 75, 87, 96, 107, 126, 133, 154, 164, 168, 170, 172, 185, 185, 341, 457], "highest_polar_longitudinal_frequency_cm-1": 457}, "ground_state": {"method": "r²SCAN", "program": "dft", "energy_above_hull_meV_per_atom": 0, "magnetic_order": "none"}, "notes_on_the_results": {"notes": ["The k-mesh may be coarse for the vibrations. It wasn't refined further, since a small error in their forces would change the static permittivity by under 4%.", "The least direct gap is only 0.86 eV in r²SCAN, whose gaps are usually too narrow, so the electronic permittivity and the figures that grow with it may be too large. In our tests r²SCAN's ε∞ was 7% above measurement in GaAs, but 29% in Cu₂O, whose band edge has d states.", "Of the 9.57 that the ions add to the mean permittivity, 3.46 comes from the vibration at 169 cm⁻¹ (kinetic energy 53% Zn and 43% As), 1.54 from that at 109 cm⁻¹ (49% Ba, 31% As and 19% Zn) and 1.53 from that at 116 cm⁻¹ (56% Ba and 41% As). The polar vibrations' mean frequency, weighted by what each adds and taken over inverse squares, is 141 cm⁻¹.", "The lowest optical vibration's kinetic energy is 46% Ba, 30% Zn and 19% As, and the highest one's 94% O.", "The structure's symmetry forbids piezoelectricity."]}, "run_times": {"this_property": ["r²SCAN DFPT Γ-point phonons, permittivity and Born charges with their ground state (14 atoms, 98 k-points, 242-point k-mesh for the density and further k-points of its own for the field's response): 2.2 min on 16 vCPUs (Intel Xeon)."]}}